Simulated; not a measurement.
{"material": "Ag(111) on Sc₂Si₂O₇(110) (thortveitite structure)", "family": "metal films on oxides and halides", "design": {"metal": "Ag(111)", "substrate": "Sc2Si2O7(110)"}, "interface": "Ag(111) on Sc₂Si₂O₇(110) (thortveitite structure)", "metal_structure": "fcc", "model": "A clean film on a clean face, at 0 K. It is strained to a common cell with at least six of its atoms to a layer, and never to a smaller one or a multiple of that, even where the two lattices match, so it usually meets the face at many different sites. The work of adhesion is the work to part them, or twice the metal's surface energy if that is less. The contact angle follows from it by the Young–Dupré equation.", "method": "r²SCAN+rVV10 with PAW at 450 eV, in the DFT code. The learned potential PET-MAD searched for the face's reconstruction and the film's placing, and DFT relaxed the lowest that it found, with the ceramic's lower half held and the film's outer layers rigid. There is no dipole correction. Each material's crystal and surface energy, and an insulator's band edges, were calculated once beforehand, and aren't among this design's timed runs.", "check_against_measurements": {"summary": "The work of adhesion was compared with published wetting, mostly read at second hand (Harding 1970, Ogino 1973, Li 1992, Gladkikh 2015, and others). Nearly all is of liquid drops, whose works were divided by 0.78, the median ratio of the liquids' measured tensions to the calculated surface energies. On 46 pairs, changes were 0.73 J/m² off, against 0.84 for predicting none, but changes of substrate alone were no better than predicting none, and Fe, Co and Ni on silica came out about 1 J/m² too low. So the least change is supported only for a change of metal. A single contact angle, fitted to all pairs, does better, at 0.60. Pairs that reacted in the laboratory were left out, though some are allowed here, such as Ti on MgO. The angle was not scored, and the height and the barrier are unchecked. Three pairs that were found later, on Y₂O₃ and BaTiO₃, were missed by 0.4 to 0.6 J/m², and leave those figures nearly as they are. Only 16 of the listed crystals were compared, so the rest are unchecked, as are films of Sb, Bi and compounds.", "properties": {"work of adhesion": {"bar": "missed, with an error in a change of 0.73 J/m² where at most 0.45 was allowed, and 73% of signs right where 80% were needed", "least_change_taken_as_resolved": "0.8 J/m²"}}, "failed": {"a work of adhesion's change between two substrates": "an error in a change of 0.68 J/m², against a bar of 0.45 and 0.60 for predicting no change"}}, "work_of_adhesion_J_per_m2": 0.62, "work_to_part_J_per_m2": 0.62, "work_to_part_before_sides_relax_J_per_m2": 0.66, "work_to_part_by_PET_MAD_J_per_m2": 0.36, "given_back_as_sides_relax_J_per_m2": {"film": 0.01, "ceramic": 0.04}, "contact_angle_degrees": 120, "metal_surface_energy_J_per_m2": 1.24, "ceramic_surface_energy_mean_of_both_faces_J_per_m2": 1.24, "first_layer_above_highest_ceramic_atom_angstrom": 2.37, "first_layer_to_nearest_ceramic_atom": {"Ag–O": {"least_angstrom": 2.4, "mean_angstrom": 2.83, "film_atoms": 10, "film_atoms_near_the_least": 4, "near_means_within_angstrom": 0.35}, "Ag–Sc": {"least_angstrom": 3.21, "mean_angstrom": 3.5, "film_atoms": 10, "film_atoms_near_the_least": 7, "near_means_within_angstrom": 0.35}, "Ag–Si": {"least_angstrom": 3.48, "mean_angstrom": 3.8, "film_atoms": 10, "film_atoms_near_the_least": 5, "near_means_within_angstrom": 0.35}}, "in_the_top_angstrom_of_a_cell_of_the_bare_face": "2 O, 1 Sc and 1 Si", "area_angstrom2": 74.3, "film_principal_strains": [0.0659, -0.0312], "angle_as_laid_between_film_shortest_in_plane_bond_and_face_shortest_repeat_degrees": 0.0, "k_mesh": [4, 3, 1], "electron_barrier_with_HSE06_edges_eV": 1.87, "ceramic_HSE06_gap_on_its_mesh_eV": 6.42, "barrier_range_over_the_middle_atoms_eV": 0.27, "barrier_definition": "The bulk's HSE06 conduction edge, lined up on the electrostatic potential at the slab's middle atoms, less the slab's r²SCAN+rVV10 Fermi level. The range is the span of those atoms' line-ups. That span is between single sites of a thin, relaxed slab, and isn't the mean's error. In 173 test designs the innermost atoms alone moved the mean by at most about 0.25 eV.", "bulk_HSE06_and_r2SCAN_edges_seconds_on_16_CPUs": 15, "crystals": ["Sc₂Si₂O₇ is indexed in C2/m, with a = 6.503 Å, b = 8.477 Å, c = 4.677 Å, β = 102.8°, as DFT relaxed it. It started from the Crystallography Open Database's entry 1528085, which PET-MAD relaxed first."], "structure_relaxed_by_PET_MAD": {"cell_angstrom": [[-5.395, 5.293, 0.0], [-8.635, -5.293, 0.0], [0.0, 0.0, 29.695]], "elements": ["O", "O", "O", "O", "O", "O", "Sc", "Sc", "Sc", "Si", "Si", "Si", "O", "O", "O", "O", "O", "O", "O", "O", "O", "Si", "Si", "Si", "Sc", "Sc", "Sc", "O", "O", "O", "O", "O", "O", "O", "O", "O", "O", "O", "O", "Sc", "Sc", "Sc", "Si", "Si", "Si", "O", "O", "O", "O", "O", "O", "O", "O", "O", "Si", "Si", "Si", "Sc", "Sc", "Sc", "O", "O", "O", "O", "O", "O", "Ag", "Ag", "Ag", "Ag", "Ag", "Ag", "Ag", "Ag", "Ag", "Ag", "Ag", "Ag", "Ag", "Ag", "Ag", "Ag", "Ag", "Ag", "Ag", "Ag", "Ag", "Ag", "Ag", "Ag", "Ag", "Ag", "Ag", "Ag", "Ag", "Ag", "Ag", "Ag", "Ag", "Ag", "Ag", "Ag", "Ag", "Ag", "Ag", "Ag"], "positions_angstrom": [[-7.572, 2.841, 5.71], [-2.895, 2.841, 5.71], [-6.854, -2.453, 5.71], [-4.588, 0.569, 5.5], [-8.546, -4.725, 5.5], [-9.265, 0.569, 5.5], [-1.323, -0.685, 6.15], [-10.676, -0.685, 6.15], [-6.0, -0.685, 6.15], [-8.347, 1.584, 6.372], [-3.671, 1.584, 6.372], [-7.629, -3.709, 6.372], [-7.261, 0.571, 7.137], [-2.584, 0.571, 7.137], [-11.938, 0.571, 7.137], [-9.28, 2.179, 7.575], [-4.604, 2.179, 7.575], [-8.562, -3.114, 7.575], [-6.113, 4.307, 8.031], [-10.071, -0.987, 8.031], [-5.395, -0.987, 8.031], [-5.221, 3.122, 8.72], [-9.18, -2.172, 8.72], [-4.503, -2.172, 8.72], [-6.827, 0.227, 9.165], [-2.15, 0.227, 9.165], [-11.504, 0.227, 9.165], [-3.306, -1.49, 9.593], [-4.024, 3.803, 9.593], [-7.982, -1.49, 9.593], [-6.17, 2.132, 9.595], [-10.129, -3.162, 9.595], [-5.452, -3.162, 9.595], [-8.218, 0.981, 10.608], [-3.542, 0.977, 10.6], [-7.502, -4.31, 10.613], [-6.452, 4.664, 10.785], [-10.41, -0.633, 10.778], [-5.735, -0.632, 10.784], [-7.56, 2.893, 11.075], [-11.522, -2.403, 11.068], [-6.845, -2.396, 11.078], [-4.454, 0.014, 11.545], [-13.811, 0.017, 11.551], [-9.138, 0.02, 11.546], [-3.574, -1.163, 12.265], [-4.29, 4.133, 12.262], [-8.256, -1.15, 12.276], [-4.986, 1.021, 12.691], [-8.947, -4.294, 12.718], [-9.688, 1.024, 12.685], [-7.074, 2.558, 13.129], [-11.036, -2.733, 13.107], [-6.378, -2.729, 13.133], [-5.962, 1.573, 13.862], [-9.947, -3.724, 13.861], [-10.662, 1.576, 13.858], [-2.91, -1.47, 14.142], [-12.256, -1.467, 14.13], [-7.598, -1.46, 14.155], [-9.761, 2.571, 14.772], [-5.063, 2.573, 14.779], [-9.07, -2.718, 14.793], [-6.686, 0.296, 14.551], [-2.073, 0.31, 14.541], [-11.391, 0.304, 14.547], [-8.573, 0.088, 17.227], [-11.395, 0.102, 17.126], [-12.886, -2.561, 17.172], [-12.669, 2.744, 17.24], [-14.185, 0.057, 17.194], [-7.072, 2.76, 17.214], [-15.475, 2.787, 17.124], [-16.987, 0.1, 17.153], [-9.868, 2.764, 17.158], [-11.18, 5.358, 17.13], [-7.185, 1.08, 19.52], [-10.008, 1.098, 19.486], [-11.5, -1.568, 19.46], [-11.279, 3.736, 19.504], [-12.803, 1.059, 19.512], [-14.306, -1.572, 19.531], [-14.102, 3.719, 19.535], [-15.612, 1.104, 19.485], [-8.486, 3.734, 19.502], [-18.42, 1.072, 19.473], [-5.814, 2.06, 21.842], [-8.62, 2.06, 21.842], [-10.132, -0.587, 21.842], [-9.914, 4.707, 21.842], [-11.426, 2.06, 21.842], [-12.938, -0.587, 21.842], [-12.72, 4.707, 21.842], [-14.232, 2.06, 21.842], [-15.743, -0.587, 21.842], [-17.038, 2.06, 21.842], [-8.692, 0.296, 24.195], [-11.498, 0.296, 24.195], [-13.01, -2.351, 24.195], [-12.793, 2.942, 24.195], [-14.304, 0.296, 24.195], [-7.181, 2.942, 24.195], [-15.599, 2.942, 24.195], [-17.11, 0.296, 24.195], [-9.987, 2.942, 24.195], [-11.281, 5.589, 24.195]]}, "structure_relaxed_by_DFT": {"cell_angstrom": [[-5.395, 5.293, 0.0], [-8.635, -5.293, 0.0], [0.0, 0.0, 29.695]], "elements": ["O", "O", "O", "O", "O", "O", "Sc", "Sc", "Sc", "Si", "Si", "Si", "O", "O", "O", "O", "O", "O", "O", "O", "O", "Si", "Si", "Si", "Sc", "Sc", "Sc", "O", "O", "O", "O", "O", "O", "O", "O", "O", "O", "O", "O", "Sc", "Sc", "Sc", "Si", "Si", "Si", "O", "O", "O", "O", "O", "O", "O", "O", "O", "Si", "Si", "Si", "Sc", "Sc", "Sc", "O", "O", "O", "O", "O", "O", "Ag", "Ag", "Ag", "Ag", "Ag", "Ag", "Ag", "Ag", "Ag", "Ag", "Ag", "Ag", "Ag", "Ag", "Ag", "Ag", "Ag", "Ag", "Ag", "Ag", "Ag", "Ag", "Ag", "Ag", "Ag", "Ag", "Ag", "Ag", "Ag", "Ag", "Ag", "Ag", "Ag", "Ag", "Ag", "Ag", "Ag", "Ag", "Ag", "Ag"], "positions_angstrom": [[-7.572, 2.841, 5.71], [-2.895, 2.841, 5.71], [-6.854, -2.453, 5.71], [-4.588, 0.569, 5.5], [-8.546, -4.725, 5.5], [-9.265, 0.569, 5.5], [-1.323, -0.685, 6.15], [-10.676, -0.685, 6.15], [-6.0, -0.685, 6.15], [-8.347, 1.584, 6.372], [-3.671, 1.584, 6.372], [-7.629, -3.709, 6.372], [-7.261, 0.571, 7.137], [-2.584, 0.571, 7.137], [-11.938, 0.571, 7.137], [-9.28, 2.179, 7.575], [-4.604, 2.179, 7.575], [-8.562, -3.114, 7.575], [-6.113, 4.307, 8.031], [-10.071, -0.987, 8.031], [-5.395, -0.987, 8.031], [-5.221, 3.122, 8.72], [-9.18, -2.172, 8.72], [-4.503, -2.172, 8.72], [-6.827, 0.227, 9.165], [-2.15, 0.227, 9.165], [-11.504, 0.227, 9.165], [-3.306, -1.49, 9.593], [-4.024, 3.803, 9.593], [-7.982, -1.49, 9.593], [-6.17, 2.132, 9.595], [-10.129, -3.162, 9.595], [-5.452, -3.162, 9.595], [-8.218, 0.981, 10.57], [-3.541, 0.978, 10.566], [-7.5, -4.308, 10.577], [-6.448, 4.658, 10.759], [-10.406, -0.641, 10.75], [-5.73, -0.637, 10.762], [-7.572, 2.899, 11.094], [-11.533, -2.396, 11.088], [-6.856, -2.388, 11.099], [-4.457, 0.026, 11.529], [-13.815, 0.03, 11.532], [-9.144, 0.032, 11.524], [-3.571, -1.133, 12.261], [-4.291, 4.163, 12.259], [-8.261, -1.119, 12.273], [-5.001, 1.084, 12.62], [-8.969, -4.226, 12.641], [-9.717, 1.092, 12.599], [-7.091, 2.577, 13.11], [-11.056, -2.708, 13.097], [-6.4, -2.701, 13.123], [-5.963, 1.596, 13.824], [-9.948, -3.699, 13.824], [-10.665, 1.602, 13.815], [-2.904, -1.454, 14.167], [-12.258, -1.445, 14.155], [-7.606, -1.435, 14.183], [-9.755, 2.578, 14.727], [-5.075, 2.591, 14.743], [-9.073, -2.706, 14.758], [-6.671, 0.315, 14.502], [-2.052, 0.329, 14.496], [-11.372, 0.323, 14.497], [-8.55, 0.081, 17.158], [-11.374, 0.084, 17.073], [-12.853, -2.555, 17.119], [-12.636, 2.755, 17.175], [-14.163, 0.071, 17.154], [-7.039, 2.773, 17.155], [-15.447, 2.787, 17.09], [-16.968, 0.09, 17.099], [-9.83, 2.768, 17.115], [-11.162, 5.359, 17.089], [-7.184, 1.089, 19.428], [-10.004, 1.088, 19.402], [-11.499, -1.566, 19.395], [-11.277, 3.731, 19.43], [-12.802, 1.07, 19.424], [-14.306, -1.574, 19.446], [-14.099, 3.723, 19.445], [-15.606, 1.102, 19.407], [-8.482, 3.738, 19.424], [-18.424, 1.071, 19.394], [-5.831, 2.064, 21.72], [-8.637, 2.064, 21.72], [-10.148, -0.583, 21.72], [-9.931, 4.711, 21.72], [-11.443, 2.064, 21.72], [-12.954, -0.583, 21.72], [-12.737, 4.711, 21.72], [-14.249, 2.064, 21.72], [-15.76, -0.583, 21.72], [-17.055, 2.064, 21.72], [-8.709, 0.3, 24.072], [-11.515, 0.3, 24.072], [-13.027, -2.347, 24.072], [-12.81, 2.946, 24.072], [-14.321, 0.3, 24.072], [-7.198, 2.946, 24.072], [-15.616, 2.946, 24.072], [-17.127, 0.3, 24.072], [-10.004, 2.946, 24.072], [-11.298, 5.593, 24.072]]}, "run_times": ["search of a film's placings with PET-MAD (106 atoms): 72 s on 16 vCPUs (AMD EPYC).", "r²SCAN+rVV10 relaxation of a slab, 5 runs (40 to 106 atoms): 134 to 491 s each on 16 vCPUs (AMD EPYC, Intel Xeon).", "r²SCAN+rVV10 levels of a slab (106 atoms): 162 s on 16 vCPUs (Intel Xeon)."]}